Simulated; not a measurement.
{"formula": "Pt", "space_group": "Fm-3m", "property": "dilute substitutional solute", "of": {"solute": "Fe"}, "method": {"name": "r²SCAN supercell, relaxed in a fixed cell and corrected for its strain", "program": "dft", "known_error": "In pure non-magnetic metals, plain r²SCAN missed 22 measured heats of solution by 0.13 eV on average and up to 0.5, 32 changes of volume by 0.6 Å³ and up to 3.8, with transition metals' the worst, and 18 bindings with a vacancy by 0.07 eV and up to 0.2, and all three heats at saturation were 0.3 to 0.7 eV too high."}, "notes": ["One atom of Fe took the place of one of Pt in a supercell of 48 atoms that repeats every 9.7 Å, and the atoms were relaxed in the fixed cell.", "No site between the atoms was calculated. Each relaxation kept its starting symmetry, so a lower form with less would have been missed. Zero-point motion and the entropy of vibrations are left out.", "The values leave out spin–orbit coupling."], "caution": "The crystal's structure or ground state is in some doubt; see the notes after the results.", "structure": {"cell": {"a": 3.94}, "sites": [["Pt", "4a", 0, 0, 0]], "relaxed_in": "r²SCAN", "starting_structure": "a measured one from the Crystallography Open Database"}, "values": {"replaces": "Pt", "heat_of_solution_from_its_element_eV": -1.38, "heat_of_solution_at_saturation_eV": 0.14, "change_of_volume_Å3_per_solute_atom": -2.0, "solute_moment_μB": 3.6}, "ground_state": {"method": "r²SCAN", "program": "dft", "energy_above_hull_meV_per_atom": 0, "magnetic_order": "none"}, "notes_on_the_results": {"notes": ["Its heat of solution is −1.38 eV, counted from ferromagnetic bcc Fe (space group Im-3m), so dissolving it gives off heat. At saturation the heat is 0.14 eV, with a chemical potential, counted from the element at 0 K, of −1.52 eV for Fe, in equilibrium with solid FePt₈ from Alexandria. That heat depends on how stable solid FePt₈ really is, for which only a predicted structure was used. The higher that is, the less dissolves. r²SCAN puts the magnetic metal Fe too low in energy beside many of its compounds, so a heat that is counted from it may be some tenths of an eV too high, above all where the solute loses its moment.", "Relaxing moves the nearest atoms: 12 Pt by 0.05 Å inwards on average. By the cell's stress and the host's bulk modulus, each atom of Fe would shrink the crystal by 2.0 Å³, or 13% of a mean atom's volume. The Fe has a moment of 3.58 μB. A real solute's may fluctuate or be screened, which this calculation can't show, and its size and heat depend on it. The cell has a net moment of 11.78 μB, along the solute's. The host's largest moments, up to 0.24 μB, are on 12 Pt at 2.8 Å from the solute's site.", "The remaining notes are on the crystal's structure and ground state.", "Learned potentials relaxed some other structures of this formula and put them higher, and DFT didn't calculate them, so one may still be lower."]}, "run_times": {"this_property": ["Choice of a supercell: 4 s on 16 vCPUs (AMD EPYC).", "r²SCAN single point, 3 runs (1 atom, 10,080 k-points): 39 to 46 s each on 4 vCPUs (AMD EPYC), summing to 2.1 min.", "r²SCAN single point, 2 runs (48 atoms, spin-polarised): 1.7 min (3×3×3 k-mesh) and 6.2 min (210 k-points) on 16 vCPUs (AMD EPYC).", "r²SCAN relaxation in a fixed cell, 3 runs (48 atoms, 3×3×3 k-mesh, 4 steps): from 42 s to 2.3 min (spin-polarised) on 16 vCPUs, summing to 3.7 min.", "Together these used 3.3 vCPU-hours.", "Its runs, timed or not, include those on the perfect crystal, but not any shared ones behind its elements' energies and its competing phases."]}}